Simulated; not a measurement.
{"formula": "Sr2AuSi", "space_group": "Amm2", "property": "Bader charges", "method": {"name": "r²SCAN, with Bader's analysis of the density", "program": "our DFT code", "known_error": "In our tests on over 100 crystals, our DFT code's and VASP's mean charges of an element differed by 0.01 e in the median, and by about 0.3 e at most, in perchlorates, where our DFT code's match a calculation with all the electrons."}, "notes": ["A Bader charge is not an oxidation state: in a salt it's usually smaller, and in an alloy it also counts how the atoms share the space.", "Our own script averages the atoms' charges, and gives any maximum of the density on a bond between two like atoms of a non-metal or metalloid to those atoms.", "Electrons between the atoms, as in an electride, count as an atom's unless the density has a maximum there.", "The values leave out spin–orbit coupling."], "structure": {"cell": {"a": 4.539, "b": 4.819, "c": 10.696}, "sites": [["Sr", "2a", 0, 0, 0], ["Sr", "2b", 0.5, 0, 0.2893], ["Au", "2a", 0, 0, 0.6961], ["Si", "2b", 0.5, 0, 0.595]], "relaxed_in": "r²SCAN", "starting_structure": "a calculated one from the Alexandria database"}, "values": {"mean_charges_e": {"Sr": 1.33, "Au": -1.67, "Si": -0.98}, "mean_basin_volumes_Å3": {"Sr": 22.1, "Au": 38.7, "Si": 34.0}}, "ground_state": {"method": "r²SCAN", "program": "our DFT code", "energy_above_hull_meV_per_atom": 73, "magnetic_order": "none"}, "run_times": {"this_property": ["Our DFT code, r²SCAN single point with Bader charges (4 atoms, 2,000 k-points): 40 s on 4 vCPUs (Intel Xeon)."]}}